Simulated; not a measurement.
{"formula": "Zr5In3B", "space_group": "P6_3/mcm", "property": "relaxed structure and formation energy", "method": {"name": "r²SCAN", "program": "dft", "known_error": "On alloys and other crystals with few anions or none in our tests, it missed measured formation enthalpies by 0.05 eV per atom and volumes by 1.5% on average. Its competing phases and elements may have used any of our builds. Put on one zero, their energies agreed within 0.13 meV per atom in nine of ten, but about one magnetic run in fifty ended in another state."}, "notes": ["A learned potential took the relaxation's first steps, and DFT finished it. No distortion of lower symmetry was looked for, except any that an order of spins or orbitals brings, so the crystal may be unstable against one.", "The hull is built from a list of measured and predicted phases of these elements, in the same method. Most of those were relaxed by a learned potential and then loosely by DFT, which in a few left the potential's cell as it was.", "In our tests the cohesive energies of 22 transition metals missed by 0.4 eV per atom on average, and a compound carries its elements' errors in proportion.", "The states at the Fermi level are averaged over about 0.1 eV.", "A label such as Zr1 counts that element's sites, in the structure's order.", "Our list of phases has no other structure of this formula, so none was compared."], "values": {"formation_energy_eV_per_atom": -0.512, "energy_above_hull_meV_per_atom": 0, "cohesive_energy_eV_per_atom": 5.16, "band_gap_eV": 0.0, "states_at_fermi_level_per_eV_per_atom": 0.58, "unenhanced_sommerfeld_coefficient_mJ_per_K2_per_mol_of_atoms": 1.37, "density_g_per_cm3": 7.23, "volume_Å3_per_atom": 20.69, "magnetic_order": "none", "dimensions_of_bonding": 3, "is_polar": false, "nearest_neighbours_Å": {"Zr–B": 2.43, "Zr–Zr": 2.87, "Zr–In": 2.98}, "neighbours": {"Zr1": "8 Zr (2 at 2.87 and 6 at 3.73 Å) and 6 In at 3.02 Å", "Zr2": "2 B at 2.43 Å (72° apart), 5 In (2 at 2.98, 2 at 3.22 and 1 at 3.27 Å) and 10 Zr (2 at 3.40, 4 at 3.47 and 4 at 3.73 Å)", "In": "9 Zr at 2.98 to 3.27 Å and 2 In at 3.39 Å", "B": "6 Zr at 2.43 Å [BZr₆ octahedron]"}, "lowest_mixture_of_other_formulas": [{"formula": "Zr5In3", "space_group": "I4/mcm", "share_of_atoms": 0.667, "formation_energy_eV_per_atom": -0.375, "structure_is_by_analogy": true}, {"formula": "ZrB2", "space_group": "P6/mmm", "share_of_atoms": 0.167, "formation_energy_eV_per_atom": -1.063, "structure_is_from": "the Materials Project"}, {"formula": "ZrIn", "space_group": "P4/mmm", "share_of_atoms": 0.167, "formation_energy_eV_per_atom": -0.434, "structure_is_from": "the Materials Project"}], "energy_above_that_mixture_meV_per_atom": -12}, "structure": {"cell": {"a": 8.661, "c": 5.734}, "sites": [["Zr", "4d", "1/3", "2/3", 0], ["Zr", "6g", 0.2266, 0, 0.25], ["In", "6g", 0.6044, 0, 0.25], ["B", "2b", 0, 0, 0]], "relaxed_in": "r²SCAN", "before_relaxation": {"source": "a guess, made by putting other elements into another crystal's structure, and relaxing or resizing it with learned potentials", "space_group": "P6_3/mcm", "cell": {"a": 8.679, "c": 5.679}, "sites": [["Zr", "4d", "1/3", "2/3", 0], ["Zr", "6g", 0.2278, 0, 0.25], ["In", "6g", 0.6028, 0, 0.25], ["B", "2b", 0, 0, 0]]}}, "notes_on_the_results": {"notes": ["The formation energy is relative to ω-Zr (lower in r²SCAN than its usual form), tetragonal In and α-rhombohedral B.", "The relaxed crystal is itself among the listed phases, one built by analogy with a form of Zr₅Sn₃B.", "No lower state came from starting with parallel or opposed spins."]}, "run_times": {"relaxation_and_ground_state": ["The learned potential PET-MAD, first guess at the structure, which DFT may not use (18 atoms): 7 s on 4 vCPUs (AMD EPYC).", "r²SCAN single point, 7 runs (18 atoms): from 21 s (96 k-points, light settings) to 45 s (96 k-points, spin-polarised, light settings) on 4 vCPUs (Intel Xeon), summing to 4.1 min.", "r²SCAN single point, 4 runs: from 10 s (18 atoms, 96 k-points, spin-polarised, light settings) to 43 s (36 atoms, 48 k-points, spin-polarised, light settings) on 16 vCPUs (Intel Xeon), summing to 1.7 min.", "r²SCAN relaxation, 2 runs (18 atoms): 15 s (175 k-points, 5 steps) and 15 s (324 k-points, 4 steps) on 16 vCPUs (Intel Xeon).", "r²SCAN single point with band energies (18 atoms, 175 k-points, bands at 78 k-points): 16 s on 16 vCPUs (Intel Xeon).", "Together these used 57 vCPU-minutes."]}}